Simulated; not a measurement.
{"formula": "RbNa2InF6", "space_group": "R3", "property": "refractive index and optical absorption", "method": {"name": "r²SCAN by independent particles, moved to HSE06's gap, without excitons, local fields, phonons or spin–orbit coupling", "program": "dft", "known_error": "In our tests on 54 crystals with direct gaps over 1.2 eV, it missed the refractive index measured below the gap by 3% on average, while Abbe numbers were about a quarter too high, and absorption near the edge was often only half the measured."}, "notes": ["The onsets rest on HSE06's gap, which is too narrow in such halides, and leave out excitons, which lower a real edge and so take back part of that error. In our tests on five, that gap lay from 1.5 eV under the measured edge of absorption to 0.3 above it.", "The remaining notes are on the crystal's structure and ground state.", "The gap of a halide in r²SCAN is typically 25 to 35% too narrow, by our tests."], "structure": {"cell": {"a": 5.887, "c": 15.908}, "sites": [["Rb", "3a", 0, 0, 0], ["Na", "3a", 0, 0, 0.2138], ["Na", "3a", 0, 0, 0.7293], ["In", "3a", 0, 0, 0.5285], ["F", "9b", 0.0033, 0.3115, 0.4649], ["F", "9b", 0.1151, 0.747, 0.2822]], "relaxed_in": "r²SCAN", "starting_structure": "a calculated one from the Alexandria database"}, "values": {"refractive_index_at_long_wavelengths": 1.4, "electronic_permittivity": 1.95, "refractive_index_at_589_nm": 1.4, "refractive_index_at_589_nm_by_polarisation": {"across c": 1.41, "along c": 1.4}, "birefringence_at_long_wavelengths": 0.003, "birefringence_at_589_nm": 0.004, "abbe_number": 85, "onset_of_direct_absorption_at_1_per_μm_eV": 7.48, "onset_above_band_gap_eV": 0.18, "onset_of_direct_absorption_at_10_per_μm_eV": 8.05, "direct_absorption_at_589_nm_per_μm": 0, "efficiency_of_an_ideal_solar_cell_0.5_μm_thick_by_direct_absorption_percent": 0.0}, "ground_state": {"method": "r²SCAN", "program": "dft", "energy_above_hull_meV_per_atom": 51, "magnetic_order": "none"}, "notes_on_the_results": {"notes": ["Every transition is moved up by 1.38 eV, which makes the least direct gap 7.36 eV, as in HSE06. The band gap in HSE06 is 7.30 eV, and without phonons nothing is absorbed between the two.", "The transition across r²SCAN's least direct gap, at Γ, is weak: its Kane energy 2|p|²/m is 0.70 eV, as a mean over polarisations (1.1 across c and 0.00 along c). That is summed over the 2 transitions within about 0.03 eV of the lowest. The first transition at that point whose mean Kane energy is 1 eV or more lies 0.27 eV higher.", "Some polarisation reaches 1 per μm at 7.42 eV, and at 7.61 eV all of them do, a spread of 0.19 eV. By axis, it is first reached at 7.42 eV across c and 7.61 eV along c.", "Up to 14 eV, the mean ε₂, smoothed by 0.1 eV, has peaks of 1.2 at 9.4 eV, 1.1 at 10.8 eV and 1.3 at 12.8 eV."]}, "run_times": {"this_property": ["HSE06 single point with band energies (10 atoms, 50 k-points, bands at 3 k-points): 33 s on 16 vCPUs (Intel Xeon).", "r²SCAN single point with independent-particle optics (10 atoms, 100 k-points, 77 bands, k·p interpolation between the k-points): 54 s on 4 vCPUs (Intel Xeon).", "r²SCAN single point with independent-particle optics (10 atoms, 100 k-points, 1 k-point for the optics, 23 empty bands): 26 s on 4 vCPUs (Intel Xeon).", "Together these used 14 vCPU-minutes."]}}